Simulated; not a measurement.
{"formula": "Na6BiF12", "space_group": "P-1", "property": "refractive index and optical absorption", "method": {"name": "r²SCAN by independent particles, moved to HSE06's gap, without excitons, local fields, phonons or spin–orbit coupling", "program": "dft", "known_error": "We have no test on magnets, and in our tests on 54 other crystals with direct gaps over 1.2 eV, it missed the refractive index measured below the gap by 3% on average."}, "notes": ["The onsets share the error of HSE06's gap. We have no test on such magnets, and in our tests on 44 magnetic insulators of 3d metals HSE06 missed the measured gap by 0.7 eV on average.", "Coordinates of k are in the reciprocal axes of the conventional cell.", "The remaining notes are on the crystal's structure and ground state.", "Where the moments lie on non-metals, the gap in r²SCAN can be far narrower than a hybrid functional's.", "r²SCAN can choose the wrong magnetic order, or give one to a crystal that really has none."], "caution": "Some of these results are doubtful; see the notes after them.", "structure": {"cell": {"a": 6.238, "b": 6.371, "c": 7.016, "alpha": 72.4, "beta": 83.79, "gamma": 89.04}, "sites": [["Na", "2i", 0.1084, 0.3615, 0.3831], ["Na", "2i", 0.3528, 0.6293, 0.8422], ["Na", "2i", 0.4549, 0.746, 0.3556], ["Bi", "1a", 0, 0, 0], ["F", "2i", 0.024, 0.2837, 0.0661], ["F", "2i", 0.0694, 0.8616, 0.2842], ["F", "2i", 0.2357, 0.5113, 0.6054], ["F", "2i", 0.3127, 0.0127, 0.8955], ["F", "2i", 0.3541, 0.56, 0.1632], ["F", "2i", 0.4154, 0.1141, 0.4081]], "relaxed_in": "r²SCAN", "starting_structure": "a calculated one from the Alexandria database"}, "values": {"refractive_index_at_long_wavelengths": 1.49, "electronic_permittivity": 2.24, "refractive_index_at_589_nm": 1.57, "refractive_index_at_589_nm_by_polarisation": {"at 37° from a": 1.43, "at 41° from c": 1.46, "at 47° from b": 1.81}, "birefringence_at_long_wavelengths": 0.225, "birefringence_at_589_nm": 0.376, "abbe_number": 5.2, "onset_of_direct_absorption_at_1_per_μm_eV": 2.82, "onset_above_band_gap_eV": 0.02, "onset_of_direct_absorption_at_10_per_μm_eV": 2.93, "direct_absorption_at_589_nm_per_μm": 0, "efficiency_of_an_ideal_solar_cell_0.5_μm_thick_by_direct_absorption_percent": 6.4}, "ground_state": {"method": "r²SCAN", "program": "dft", "energy_above_hull_meV_per_atom": 80, "magnetic_order": "ferromagnetic"}, "notes_on_the_results": {"notes": ["Every transition is moved up by 1.61 eV, which makes the least direct gap 2.82 eV, as in HSE06. That is also its band gap, to within 0.02 eV.", "The transition across r²SCAN's least direct gap, at a point near k = (0.25, −0.07, 0.33), is forbidden or nearly so: its Kane energy 2|p|²/m is under 0.01 eV. No transition at that point up to 3.0 eV higher has a mean Kane energy of 1 eV.", "Some polarisation reaches 1 per μm at 2.82 eV, and at 3.35 eV all of them do, a spread of 0.53 eV. The first polarisation lies at 34° from b and the last at 34° from a, 82° apart. In between, the strongest absorption falls back to 1.1 per μm, at 2.88 eV.", "Up to 10 eV, the mean ε₂, smoothed by 0.1 eV, has 5 peaks, of which the lowest in energy and the most prominent are 2.4 at 3.0 eV, 2.0 at 5.2 eV, 1.1 at 6.9 eV and 3.3 at 8.8 eV.", "The mean indices, the absorption, its onsets and the efficiency are from n and k averaged over the three principal polarisations, whose permittivities are the eigenvalues of the complex tensor. The electronic permittivity is the mean of those eigenvalues in the static limit, and so needn't be the mean index squared.", "Sunlight (AM1.5G) offers 3.1 mA/cm² above the band gap of 2.80 eV, of which a film 500 nm thick on a mirror, with no reflection at its front, absorbs 2.8. With only the radiative loss of a perfect absorber with that gap, a film's efficiency would be 6.4%. That is as uncertain as the absorption near the edge.", "At photon energies where a polarisation has a negative ε₁ and an ε₂ under 0.05, it reflects light and hardly absorbs it, so its k counts as zero in the absorption, the onsets and the efficiency.", "The shift exceeds the gap that it corrects, so the strength of the absorption near the edge is uncertain. Where that absorption is strong, the index is uncertain too, even at long wavelengths. In a magnet one shift for all transitions is crude, and those within an ion's own shell, which colour many such crystals, are missing. If p, d or f levels of Bi form a band edge, spin–orbit coupling mixes them, which can brighten a weak or forbidden transition, though not one that parity forbids, and can shrink the spread between polarisations.", "The remaining notes are on the crystal's structure and ground state.", "The crystal's relaxation began in space group R-3 with 19 atoms in the primitive cell, and didn't keep that symmetry."]}, "run_times": {"this_property": ["HSE06 single point with band energies (19 atoms, 36 k-points, bands at 8 k-points, spin-polarised): 48 s on 16 vCPUs (Intel Xeon).", "r²SCAN single point with independent-particle optics (19 atoms, 150 k-points, 75-point k-mesh for the optics, 134 bands, k·p interpolation between the k-points, spin-polarised): 62 s on 16 vCPUs (Intel Xeon).", "r²SCAN single point with independent-particle optics (19 atoms, 150 k-points, 1 k-point for the optics, 25 empty bands, spin-polarised): 55 s on 16 vCPUs (Intel Xeon).", "Together these used 44 vCPU-minutes."]}}